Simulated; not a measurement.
{"formula": "Ba4CoTa10O30", "space_group": "Imm2", "property": "Bader charges", "method": {"name": "r²SCAN+U (U = 2.3 eV on Co), with Bader's analysis of the density", "program": "our DFT code", "known_error": "In our tests on over 100 crystals, our DFT code's and VASP's mean charges of an element differed by 0.01 e in the median, and by about 0.3 e at most, in perchlorates, where our DFT code's match a calculation with all the electrons."}, "notes": ["Sites are numbered by element in the order of the structure's list, and are given only where an element's atoms differ by 0.05 e or more.", "A Bader charge is not an oxidation state: in a salt it's usually smaller, and in an alloy it also counts how the atoms share the space.", "Our own script averages the atoms' charges, and gives any maximum of the density on a bond between two like atoms of a non-metal or metalloid to those atoms.", "The values leave out spin–orbit coupling.", "The remaining notes are on the crystal's structure and ground state.", "In our tests on oxides, the gap in r²SCAN with a U missed measured ones by 0.5 eV on average, and was about as often too wide as too narrow.", "r²SCAN+U can choose the wrong magnetic order, or give one to a crystal that really has none."], "caution": "The crystal's structure or ground state is in some doubt; see the notes after the results.", "values": {"mean_charges_e": {"Ba": 1.65, "Co": 1.42, "Ta": 3.06, "O": -1.29}, "charges_of_unlike_sites_e": {"O1": -1.28, "O2": -1.27, "O3": -1.34, "O4": -1.32, "O5": -1.3, "O6": -1.29, "O7": -1.26, "O8": -1.26, "O9": -1.26, "O10": -1.28, "O11": -1.29, "O12": -1.3}, "mean_basin_volumes_Å3": {"Ba": 22.7, "Co": 10.2, "Ta": 9.0, "O": 13.7}}, "structure": {"cell": {"a": 7.794, "b": 10.21, "c": 15.19}, "sites": [["Ba", "2a", 0, 0, 0], ["Ba", "2a", 0, 0, 0.4096], ["Ba", "2b", 0, 0.5, 0.49], ["Ba", "2b", 0, 0.5, 0.8959], ["Co", "2a", 0, 0, 0.6787], ["Ta", "4c", 0.2508, 0, 0.2005], ["Ta", "8e", 0.2489, 0.314, 0.072], ["Ta", "8e", 0.2496, 0.1838, 0.824], ["O", "2a", 0, 0, 0.1825], ["O", "2b", 0, 0.5, 0.7197], ["O", "4c", 0.2351, 0, 0.8721], ["O", "4c", 0.2848, 0, 0.5343], ["O", "4d", 0, 0.1392, 0.5711], ["O", "4d", 0, 0.1983, 0.8473], ["O", "4d", 0, 0.2957, 0.0789], ["O", "4d", 0, 0.3352, 0.3296], ["O", "8e", 0.213, 0.1343, 0.7035], ["O", "8e", 0.2316, 0.2469, 0.4541], ["O", "8e", 0.2212, 0.3691, 0.6077], ["O", "8e", 0.2299, 0.1302, 0.2965]], "relaxed_in": "r²SCAN+U (U = 2.3 eV on Co)", "starting_structure": "a calculated one from the Materials Project"}, "ground_state": {"method": "r²SCAN+U", "program": "our DFT code", "energy_above_hull_meV_per_atom": 12, "magnetic_order": "ferromagnetic", "kind_of_order_is_decided_in_this_method": false}, "notes_on_the_results": {"notes": ["The remaining notes are on the crystal's structure and ground state.", "The magnetic order is undecided, since the lowest states are too close to rank with confidence. The spins lie 7.8 Å or more apart and hardly couple, so they would be paramagnetic at all but the lowest temperatures.", "The gap depends on the order: in r²SCAN+U and on the same k-points, another state, with opposed spins and no net moment, has a gap that is 0.07 eV wider."]}, "run_times": {"this_property": ["Our DFT code, r²SCAN+U single point with Bader charges (45 atoms, 96 k-points, spin-polarised): 2.6 min on 16 vCPUs (AMD EPYC)."]}}